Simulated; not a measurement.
{"material": "amorphous La₅₉Al₂₂Ti₁₁Nb₈ oxide", "nominal_atomic_percent": {"Al": 8.35, "La": 22.39, "Nb": 3.04, "O": 62.05, "Ti": 4.17}, "how_its_cells_were_made": "The learned potential PET-MAD-S 1.6 cooled 6 melts of about 100 atoms (starting temperature 3500 to 3800 K) at 76 to 84 K/ps, with its pressure corrected to DFT's, to 45% of their starting temperature, and then to 300 K in a few ps. VASP, in r²SCAN+rVV10 without spin, then relaxed each glass's atoms and volume at 0 K. Springs kept the hot anions from pairing. So fast a quench leaves more disorder than a real glass has, and the composition may really crystallise or unmix.", "cell": "Number 3 of 6. One cell's values scatter about the glass's.", "atoms_in_the_cell": {"Al": 8, "La": 23, "Nb": 3, "O": 64, "Ti": 5}, "structure": {"method": "A learned potential's quench, last relaxed in r²SCAN+rVV10 by our DFT code.", "cubic_cell_side_angstrom": 11.5, "positions_angstrom": {"Al": [[3.45, 4.9, 9.21], [0.93, 8.91, 0.62], [3.15, 5.54, 5.85], [1.33, 7.37, 9.4], [11.35, 10.89, 6.39], [2.68, 8.39, 2.39], [3.37, 5.32, 2.87], [7.2, 1.19, 1.24]], "La": [[11.35, 5.86, 4.05], [4.49, 8.07, 10.42], [5.65, 1.32, 10.06], [5.38, 8.16, 4.18], [1.61, 2.02, 9.93], [1.68, 8.26, 6.33], [7.61, 8.96, 1.1], [1.26, 2.73, 2.95], [11.1, 5.13, 7.97], [5.81, 6.46, 7.42], [9.28, 2.61, 10.05], [9.03, 7.95, 6.03], [10.57, 10.46, 9.34], [4.55, 2.66, 7.12], [10.86, 9.77, 3.36], [5.68, 3.04, 3.65], [9.34, 2.63, 3.18], [4.44, 10.8, 1.37], [5.99, 10.11, 7.6], [3.21, 11.48, 4.95], [8.52, 1.15, 6.78], [0.32, 5.15, 0.29], [6.21, 4.73, 0.22]], "Nb": [[2.72, 10.6, 8.61], [7.77, 10.97, 3.93], [8.46, 7.1, 9.77]], "O": [[8.89, 0.55, 8.98], [8.84, 1.74, 0.85], [7.29, 5.97, 5.01], [0.92, 8.18, 2.3], [2.62, 8.44, 8.86], [1.44, 5.87, 5.85], [3.78, 3.22, 9.63], [1.94, 5.71, 9.64], [11.39, 3.67, 10.11], [9.84, 5.93, 10.18], [1.67, 5.08, 2.64], [6.57, 8.38, 6.18], [3.39, 9.63, 3.42], [8.93, 10.83, 1.91], [3.46, 1.59, 2.56], [2.7, 9.15, 0.76], [4.87, 1.61, 5.16], [0.84, 10.64, 4.97], [2.03, 1.96, 5.21], [9.04, 8.81, 10.2], [6.47, 4.25, 7.0], [3.83, 4.65, 4.47], [9.43, 6.67, 2.95], [8.04, 3.1, 5.13], [2.02, 3.12, 0.62], [7.06, 3.22, 10.34], [6.68, 7.13, 2.49], [10.89, 0.92, 10.81], [6.6, 11.39, 0.26], [11.18, 10.12, 0.75], [9.83, 10.13, 6.9], [0.63, 7.68, 10.96], [11.09, 1.06, 6.87], [0.95, 10.23, 7.61], [8.26, 6.49, 7.96], [9.36, 0.43, 4.48], [11.18, 8.06, 5.0], [3.65, 1.07, 11.37], [3.71, 4.94, 7.42], [3.68, 7.02, 2.71], [4.32, 4.31, 1.77], [9.18, 3.48, 7.64], [10.83, 4.01, 2.04], [7.03, 11.1, 5.61], [5.44, 8.91, 0.71], [1.16, 3.34, 7.63], [2.97, 0.9, 8.07], [6.36, 8.19, 9.01], [7.35, 6.75, 11.22], [7.2, 1.23, 3.0], [1.55, 10.99, 9.99], [11.21, 1.0, 2.33], [7.5, 4.32, 2.45], [0.17, 7.41, 8.09], [6.16, 1.06, 7.86], [3.92, 7.13, 5.84], [6.23, 10.18, 2.98], [8.59, 9.24, 4.0], [3.68, 10.05, 6.75], [11.23, 3.31, 4.82], [5.76, 2.31, 1.05], [9.77, 5.56, 5.93], [4.44, 10.42, 9.5], [4.82, 5.8, 9.86]], "Ti": [[10.29, 0.34, 0.96], [0.6, 2.44, 6.19], [8.21, 4.44, 6.33], [7.82, 5.98, 3.24], [3.72, 2.5, 1.01]]}}, "density": {"method": "The volume that VASP's r²SCAN+rVV10 gave after the learned potential's quench.", "known_error": "It was 4% from the measured density (root mean square) in 45 oxide glasses and dense films.", "g_per_cm3": 5.41}, "thermal_conductivity": {"method": "Calculated by the harmonic theory of Allen and Feldman, in r²SCAN+rVV10 without spin, by our plane-wave PAW DFT code. That relaxed the cell's atoms again at its volume, to 0.003 eV/Å, and found its force constants by perturbation theory, at 500 eV and Γ. They were interpolated to 4×4×4 wavevectors, with the long-ranged forces of the Born charges. A mode's diffusivity sums its couplings to the others by the heat flux, and we gave that sum's delta function a Gaussian's standard deviation of 0.95 meV, which is four spacings of the lower half of the modes. The modes have Bose–Einstein statistics, and the structure is frozen at every temperature. Anharmonicity, the long free paths of sound waves, any electrons' heat and a film's interfaces are left out.", "known_error": "It usually reads low, and it failed its check on films. For about 55 bulk oxide glasses at room temperature, it gave a median 0.8 of the measured value, and 0.65 to 1.1 for eight in ten. About a quarter of those were measured as diffusivities, which we multiplied by our own heat capacities. For 19 oxide and nitride films the median was 0.8 too, but that range was 0.5 to 1.6, and it predicted the changes between one laboratory's films no better than assuming none. In–Zn and In–Ga–Zn oxides read 0.45 to 0.75, and no oxide of Hf or Zr could be checked. Other temperatures are nearly unchecked, and the cold values can be much lower still, as Si₃N₄'s was at 100 K.", "at_300_k_w_per_m_k": 0.748, "along_x_y_and_z_at_300_k_w_per_m_k": [0.723, 0.777, 0.744], "by_temperature_w_per_m_k": {"100 K": 0.393, "150 K": 0.534, "200 K": 0.632, "250 K": 0.7, "300 K": 0.748, "400 K": 0.807, "500 K": 0.839, "600 K": 0.859}}, "dielectric_response": {"method": "Perturbation theory in r²SCAN+rVV10 by our DFT code, on a shifted 2×2×2 mesh, with the ions' part from the harmonic modes at Γ. One soft mode can dominate that part in a cell.", "known_error": "These weren't themselves checked against measurements. In 356 oxide cells both constants were a median 2% above those of a method in VASP, whose static constant erred by about 25% against measured oxides. That one was 1.6 to 1.8 times too high for five of nine films with much La or Zr, and only 0.4 to 0.6 of the four highest measured constants, those of Nb₂O₅, SrTa₂O₆, LaLuO₃ and a bismuth borate.", "electronic_dielectric_constant": 4.04, "static_dielectric_constant": 19.8, "mean_born_charges_e": {"Al": 2.72, "La": 4.14, "Nb": 5.35, "O": -2.39, "Ti": 4.02}}, "run_times": ["r²SCAN+rVV10 relaxation, perturbation theory with a field and Allen–Feldman sums in our DFT code (103 atoms): 653 s on 16 vCPUs (AMD EPYC)."]}